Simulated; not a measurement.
{"formula": "ZrTiAl", "space_group": "Cmcm", "property": "altermagnetism and spin splitting", "method": {"name": "r²SCAN", "program": "dft", "known_error": "Its classing of a given order agreed with a second analysis for all 137 antiferromagnets in our tests, so it is as sure as the calculated order and structure."}, "notes": ["In the calculated order, spins are opposed in half of the Ti–Ti pairs at 2.90 Å and in all at 3.17 Å. The real crystal's pattern can be another."], "caution": "The crystal's structure or ground state is in some doubt; see the notes after the results.", "structure": {"cell": {"a": 3.174, "b": 14.792, "c": 4.766}, "sites": [["Zr", "4c", 0, 0.0686, 0.25], ["Ti", "4c", 0, 0.7344, 0.25], ["Al", "4c", 0, 0.3874, 0.25]], "relaxed_in": "r²SCAN", "starting_structure": "a calculated one from the Alexandria database"}, "values": {"is_altermagnet": false, "largest_spin_moment_within_a_sphere_μB": 0.47}, "ground_state": {"method": "r²SCAN", "program": "dft", "energy_above_hull_meV_per_atom": 43, "magnetic_order": "antiferromagnetic"}, "notes_on_the_results": {"notes": ["It isn't an altermagnet, since a translation takes one spin's atoms to the other's, which makes the two spins' bands the same at every k-point. None of the orders that were searched is one.", "The remaining notes are on the crystal's structure and ground state.", "Another structure of this formula, one from Alexandria in space group P6_3/mmc, lies 8 meV per atom below the crystal.", "Only some starts reach its moments, and DFT often gives such a metal moments that the real one lacks, so this one's may not be real.", "In its magnetic order, a distortion strains the crystal by up to 0.3%, which is averaged out in the structure that is given."]}}